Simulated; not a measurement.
{"formula": "LaScMoO6", "space_group": "P312", "property": "Seebeck coefficient against doping and temperature", "of": {"carriers": "electrons"}, "method": {"name": "Boltzmann equation at a constant relaxation time, on HSE06's bands with spin–orbit coupling, as our own script fitted them to its levels and r²SCAN's", "program": "The DFT code and BoltzTraP2 26.3.1", "known_error": "In our only tests with gaps over 1 eV in r²SCAN, on three oxides and TiCoSb, whose gaps reach 2.2 eV, it fell short of all 14 measured coefficients, typically by a third."}, "notes": ["BoltzTraP2 interpolated the bands from 78 k-points that symmetry leaves distinct, and misses further points near the edges by about 2 meV.", "Each mass is that of one parabolic band with as many electrons and the same conductivity or Seebeck coefficient.", "The values without an axis are for grains of all orientations side by side.", "While one sign of carrier conducts, the coefficient depends on how the relaxation time changes with energy, and not on its length. The second set of values has scattering in proportion to the density of states, which in doped crystals missed measurements by more, nearly always falling short, and sometimes had the wrong sign.", "Doping only moves the Fermi level in the static crystal's bands, which is crude at 10²¹ per cm³. Phonon drag and polarons are left out, and whether the crystal can be so doped or so heated isn't calculated.", "The remaining notes are on the crystal's structure and ground state.", "The gap in r²SCAN is typically 20 to 30% too narrow, by our tests."], "caution": "Some of these results are doubtful; see the notes after them.", "values": {"net_doping_per_cm3": [1e+18, 1e+19, 1e+20, 1e+21], "seebeck_coefficient_microvolt_per_K": {"300 K": [-639, -442, -252, -108], "600 K": [-757, -559, -362, -182], "900 K": [-815, -616, -419, -227]}, "seebeck_coefficient_with_scattering_by_density_of_states_microvolt_per_K": {"300 K": [-564, -367, -176, -27], "600 K": [-669, -471, -274, -94], "900 K": [-735, -537, -339, -148]}, "seebeck_coefficient_by_axis_microvolt_per_K": {"a": {"300 K": [-637, -440, -250, -110], "600 K": [-757, -559, -363, -182], "900 K": [-815, -616, -418, -226]}, "c": {"300 K": [-641, -444, -253, -107], "600 K": [-757, -558, -362, -181], "900 K": [-815, -617, -419, -227]}}, "conductivity_over_relaxation_time_1e18_per_ohm_m_s": {"300 K": [0.0085, 0.085, 0.82, 6.4], "600 K": [0.0055, 0.055, 0.54, 4.6], "900 K": [0.0037, 0.037, 0.36, 3.3]}, "conductivity_over_relaxation_time_by_axis_1e18_per_ohm_m_s": {"a": {"300 K": [0.0054, 0.054, 0.52, 3.9], "600 K": [0.0034, 0.034, 0.34, 2.9], "900 K": [0.0023, 0.023, 0.23, 2.1]}, "c": {"300 K": [0.015, 0.15, 1.4, 11], "600 K": [0.0096, 0.095, 0.94, 8.0], "900 K": [0.0064, 0.064, 0.64, 5.8]}}, "fermi_level_above_the_conduction_band_bottom_eV": {"300 K": [-0.13, -0.07, 0.0, 0.09], "600 K": [-0.33, -0.21, -0.09, 0.04], "900 K": [-0.57, -0.39, -0.21, -0.02]}, "conductivity_mass_in_electron_masses": {"300 K": [3.3, 3.3, 3.4, 4.4], "600 K": [5.1, 5.2, 5.3, 6.2], "900 K": [7.6, 7.7, 7.7, 8.6]}, "seebeck_mass_in_electron_masses": {"300 K": [3.1, 3.1, 3.2, 4.0], "600 K": [3.8, 3.8, 3.9, 4.1], "900 K": [4.0, 4.0, 4.0, 4.0]}, "highest_power_factor_over_relaxation_time_1e10_W_per_m_K2_s": {"300 K": 7.5, "600 K": 15, "900 K": 17}, "doping_at_that_power_factor_per_cm3": {"300 K": 1e+21, "600 K": 1e+21, "900 K": 1e+21}, "seebeck_coefficient_at_that_power_factor_microvolt_per_K": {"300 K": -110, "600 K": -182, "900 K": -227}, "gap_of_these_bands_eV": 3.95}, "structure": {"cell": {"a": 5.301, "c": 5.112}, "sites": [["La", "1a", 0, 0, 0], ["Sc", "1d", "1/3", "2/3", 0.5], ["Mo", "1f", "2/3", "1/3", 0.5], ["O", "6l", 0.3808, 0.0236, 0.7123]], "relaxed_in": "r²SCAN", "starting_structure": "a calculated one from the Alexandria database"}, "ground_state": {"method": "r²SCAN", "program": "dft", "energy_above_hull_meV_per_atom": 66, "magnetic_order": "none"}, "notes_on_the_results": {"notes": ["The bands are r²SCAN's, corrected by a fit to HSE06's own levels at 44 k-points. Near the edges the fit misses a point that is left out of it by about 3 meV, on average.", "The bands have a gap of 3.95 eV, against a gap of 2.94 eV in r²SCAN with spin–orbit coupling. HSE06 places f bands only roughly, so these results would be unreliable if the narrow f bands of La lay near a band edge, which this calculation doesn't tell.", "Within 0.3 eV of their bottom, the conduction bands have minima at Γ (one valley), at a point near k = (0.33, 0.33, 0.43) (2 valleys, in one spin–orbit branch, 0.10 eV higher), at a point near k = (0.33, 0.33, 0.43) (2 valleys, in one spin–orbit branch, 0.18 eV higher), at a point near k = (0, 0, 0.24) (2 valleys, in one spin–orbit branch, 0.23 eV higher) and further off at other points. Here k is in the reciprocal axes of the conventional cell. Valleys with a barrier of under 15 meV between them count as one. Where the coupling parts the spins, a valley that is named for a point may lie beside it.", "The highest power factor is sought among the dopings of 10¹⁷ to 10²¹ per cm³ that give the coefficient the carriers' own sign, and leave the Fermi level within 0.5 eV of the gap. At 600 and 900 K it is still rising at one of those limits."]}, "run_times": {"this_property": ["r²SCAN+SOC single point with band energies, 2 runs (9 atoms, 81 k-points): 14 s (bands at 52 k-points) and 20 s (bands at 50 k-points) on 16 vCPUs (Intel Xeon).", "r²SCAN+SOC single point with band energies, 2 runs (9 atoms, 81 k-points): 19 s (bands at 12 k-points) and 23 s (bands at 13 k-points) on 4 vCPUs (Intel Xeon).", "Gaussian-process model of a hybrid's correction to the bands, 3 runs: 1 to 2 s each on 4 vCPUs (AMD EPYC), summing to 5 s.", "HSE06+SOC single point with band energies, 2 runs (9 atoms, 4×4×4 k-mesh, light settings): 2.6 min (bands at 13 k-points) and 4.2 min (bands at 18 k-points) on 16 vCPUs (Intel Xeon).", "BoltzTraP2, band interpolation and Boltzmann transport (9 atoms, 20 bands, 78 irreducible k-points): 11 s on 4 vCPUs (AMD EPYC).", "BoltzTraP2, band interpolation and search for valleys (9 atoms, 20 bands, 78 irreducible k-points): 4 s on 4 vCPUs (AMD EPYC).", "Together these used 2.0 vCPU-hours."]}}